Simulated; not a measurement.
{"formula": "TiPtGa", "space_group": "P6_3/mmc", "property": "dilute substitutional solute", "of": {"solute": "Cu"}, "method": {"name": "r²SCAN supercell, relaxed in a fixed cell and corrected for its strain", "program": "dft", "known_error": "In pure non-magnetic metals, plain r²SCAN missed 22 measured heats of solution by 0.13 eV on average and up to 0.5, 32 changes of volume by 0.6 Å³ and up to 3.8, with transition metals' the worst, and 18 bindings with a vacancy by 0.07 eV and up to 0.2, and all three heats at saturation were 0.3 to 0.7 eV too high; no compound was checked; no magnet was checked in this functional."}, "notes": ["One atom of Cu took the place of one of Pt or Ga or Ti in an antiferromagnetic supercell of 84 atoms that repeats every 11.5 Å, and the atoms were relaxed in the fixed cell. Each of five unlike sites was calculated.", "The values leave out spin–orbit coupling.", "The remaining notes are on the crystal's structure and ground state.", "A real form can lie above another if it is made at high pressure or temperature. DFT can also misrank two forms, as r²SCAN puts rutile above anatase, and hcp Co above bcc."], "caution": "Some of these results are doubtful; see the notes after them.", "structure": {"cell": {"a": 4.365, "c": 5.558}, "sites": [["Ti", "2a", 0, 0, 0], ["Pt", "2c", "1/3", "2/3", 0.25], ["Ga", "2d", "1/3", "2/3", 0.75]], "relaxed_in": "r²SCAN", "starting_structure": "a calculated one from the Materials Project"}, "values": {"heat_of_solution_from_its_element_eV": null, "heat_of_solution_at_saturation_eV": null, "change_of_volume_Å3_per_solute_atom": null}, "ground_state": {"method": "r²SCAN", "program": "dft", "energy_above_hull_meV_per_atom": 17, "magnetic_order": "antiferromagnetic"}, "notes_on_the_results": {"notes": ["With the Cu on Ti, a check fails. It changes the moments of atoms over 5.2 Å away by up to 1.0 μB, so the supercell has left the crystal's magnetic state. So the numbers below are only as calculated, and none counts as a value.", "Its heat of solution on Pt is −0.06 eV, counted from fcc Cu (space group Fm-3m), so dissolving it gives off heat. That is for the growth of the host that favours the solute most, with a chemical potential, counted from the element at 0 K, of −1.62 eV for Pt, in equilibrium with solid TiGa from the Materials Project. The heat would be 0.04 eV on Pt, 0.08 eV on Ga, 0.20 eV on Ga and 0.47 eV on Ti, in the growth that favours each. So those differences needn't be site preferences. The Cu prefers the site of Pt to that of Ga by 0.44 eV where the host is grown poorest in Pt, the site of Pt to that of Ga by 0.12 eV where it is poorest in Ga, and the site of Ga to that of Ti by 0.19 eV where it is poorest in Ti. At saturation the heat on Pt is 0.02 eV, with chemical potentials, counted from the elements at 0 K, of 0.00 eV for Cu and −1.54 eV for Pt, in equilibrium with solid TiCuGa (structure by analogy). That heat depends on how stable solid TiCuGa really is, for which only a predicted structure was used. With little or no cost even then, it may dissolve far beyond the dilute limit, or form a compound that isn't listed.", "With the Cu on Pt, relaxing moves the nearest atoms: 5 Ga by between 0.09 Å inwards and 0.08 Å outwards; 6 Ti by 0.01 Å outwards. The Cu stays on the site, and as nearest neighbours has 5 Ga at 2.44 to 2.86 Å and 6 Ti at 2.90 Å. By the cell's stress and the host's bulk modulus, each atom of Cu would shrink the crystal by 2.6 Å³, or 17% of a mean atom's volume. The Cu has next to no moment.", "On Pt the Cu would change the volume by −2.9 Å³, and has 5 Ga at 2.43 to 2.86 Å and 6 Ti at 2.89 Å. On Ga it would change the volume by −2.6 Å³, and has 5 Pt at 2.54 to 2.77 Å and 6 Ti at 2.79 Å. On Ga it would change the volume by −2.9 Å³, and has 5 Pt at 2.54 to 2.77 Å and 6 Ti at 2.82 Å.", "No site between the atoms was calculated. Each cell was relaxed again after the Cu had been pushed 0.3 Å off its place, so that no symmetry could hold it. That gained no more than 0.02 eV. A lower form may still have been missed. Zero-point motion and the entropy of vibrations are left out.", "The remaining notes are on the crystal's structure and ground state.", "The crystal lies 17 meV per atom above another structure of this formula, one built by analogy with a form of HfPtGa, in space group P-62c.", "DFT often gives a metal weak moments that the real one lacks, so this one's may not be real.", "In its magnetic order, a distortion shifts atoms by up to 0.02 Å, which is averaged out in the structure that is given."]}, "run_times": {"this_property": ["Choice of a supercell: 4 s on 16 vCPUs (AMD EPYC).", "r²SCAN single point, 13 runs (spin-polarised): from 64 s (12 atoms, 840 k-points) to 9.0 min (84 atoms, 18 k-points) on 16 vCPUs, summing to 61 min.", "r²SCAN single point, 5 runs (84 atoms, 120 k-points, spin-polarised): 6.9 to 17 min each on 32 vCPUs, summing to 53 min.", "r²SCAN relaxation in a fixed cell, 15 runs (84 atoms, 18 k-points, spin-polarised): from 3.3 min (5 steps) to 11 min (6 steps) on 16 vCPUs, summing to 1.7 h.", "Together these used 72 vCPU-hours.", "Its runs, timed or not, include those on the perfect crystal, but not any shared ones behind its elements' energies and its competing phases."]}}